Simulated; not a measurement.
{"material": "amorphous Zr₅₄Ba₄₆ oxide", "family": "amorphous high-κ oxides", "design": {"base": "Zr", "second": "Ba", "second_percent": 46, "third": null, "third_percent": 0, "fourth": null, "fourth_percent": 0, "nitrogen": 0}, "nominal_atomic_percent": {"Ba": 18.11, "O": 60.63, "Zr": 21.26}, "method": "One cell of this glass, which learned potentials quenched from the melt and DFT then relaxed. One cell's values scatter about the glass's. Springs kept the hot anions from pairing. So fast a quench leaves more disorder than a real glass has, and the composition may really crystallise or unmix. VASP then calculated the cells in r²SCAN+rVV10 at one k-point, without spin. A cell counts as relaxed if no force is over 0.15 eV/Å. A learned potential proposes how the ions follow a strain or a field, and directions in which it slides are pinned. That can leave one cell's modulus a fifth too high. The moduli are Voigt's averages, an upper bound. Neighbours are counted within 1.32 times the cation's usual distance to its three nearest anions, and their means are over the cations. The mean bond length averages each kind of bond's median. The formation energy is from the elements' crystals and molecules, whose runs had their own cutoff and k-meshes, with no correction. The electrons' responses are plain r²SCAN's. The spectrum is of independent electrons on a finer mesh, with the empty bands raised by HSE06's shift. Tauc's line is fitted where α is 30,000 to 200,000 per cm, and no gap is given where it ends well below the cells' lowest transitions. The index is at 633 nm, from ε∞ in a finite field, with that spectrum's dispersion.", "check_against_measurements": {"summary": "Against measurements on dense films and bulk glasses of oxides and oxynitrides, this method's mean error, and its root-mean-square error in a change, were: density 1% low and 5% (45 cases); Young's modulus 18% low and 21% (29 cases); index 1% high and 3% (34 cases); dielectric constant κ 3% low and 37% (76 cases); Tauc gap 13% low and 23% (31 cases, and 1 with no value). Over amorphous materials of all sorts, they were 1% high and 2% for 50 bond lengths, and 1% high and 13% for 53 coordination numbers. No formation energy or thermal conductivity was compared.", "properties": {"density": {"bar": "met", "least_change_taken_as_resolved": "12%"}, "Young's modulus": {"bar": "missed, with an error in a change of 21% (23% among films), against a bar of 11% and 64% for predicting no change", "least_change_taken_as_resolved": "26%"}, "refractive index": {"bar": "missed, with an error in a change of 4.1% among films, against a bar of 3.5% and 19% for predicting no change", "least_change_taken_as_resolved": "7%"}, "dielectric constant κ": {"bar": "missed, with an error in a change of 37% (45% among films), against a bar of 15% and 90% for predicting no change", "least_change_taken_as_resolved": "57%"}, "Tauc gap": {"bar": "missed, with an error in a change of 23%, against a bar of 9% and 39% for predicting no change", "least_change_taken_as_resolved": "26%"}, "mean bond length": {"bar": "missed, with an error in a change of 2.7% among films, against a bar of 2% and 22% for predicting no change", "least_change_taken_as_resolved": "4%"}, "mean coordination number": {"bar": "missed, with an error in a change of 13% (15% among films), against a bar of 10% and 69% for predicting no change", "least_change_taken_as_resolved": "17%"}}}, "known_limit": "In the comparison with measurements, five of nine films with much La or Zr had a calculated κ of 1.6 to 1.8 times the measured one, though two of LaLuO₃ had a third too little. So a rise in κ that comes from adding either may not be real.", "atoms_in_the_cell": {"Ba": 18, "O": 60, "Zr": 21}, "density_g_per_cm3": 5.389, "youngs_modulus_gpa": 77.407, "mean_coordination": 6.641, "mean_bond_length_angstrom": 2.456, "formation_energy_ev_per_atom": -3.459, "static_dielectric_constant": 18.939, "refractive_index": 1.991, "tauc_gap_ev": 5.049, "bulk_modulus_gpa": 62.116, "shear_modulus_gpa": 29.949, "electronic_dielectric_constant": 3.836, "hse06_gap_between_levels_at_gamma_ev": 4.624, "failures": [], "structure_from_the_learned_potential": {"cubic_cell_side_angstrom": 11.934, "positions_angstrom": {"Ba": [[4.812, 8.858, 8.951], [6.325, 11.027, 2.147], [2.647, 0.159, 11.417], [0.237, 3.275, 5.639], [6.818, 6.383, 2.898], [10.865, 11.652, 5.658], [6.374, 11.589, 6.228], [0.68, 6.701, 3.297], [0.842, 8.116, 10.804], [9.38, 1.029, 2.879], [0.82, 10.259, 2.592], [8.305, 5.567, 9.357], [6.373, 0.45, 10.421], [9.509, 9.881, 0.711], [3.425, 4.484, 11.63], [9.383, 2.043, 8.284], [8.814, 9.289, 8.459], [4.661, 3.159, 7.031]], "O": [[6.915, 7.328, 7.99], [2.316, 10.909, 8.957], [2.07, 7.968, 5.732], [10.825, 8.151, 5.468], [1.516, 7.005, 8.333], [10.243, 10.288, 3.407], [11.548, 0.391, 1.513], [4.992, 10.088, 0.171], [2.303, 10.979, 4.788], [7.108, 1.959, 1.105], [2.604, 5.296, 4.696], [8.078, 3.801, 3.282], [0.452, 1.059, 9.874], [7.011, 2.148, 6.924], [2.146, 3.86, 1.867], [4.033, 9.903, 6.724], [8.544, 10.209, 5.776], [10.291, 2.712, 10.607], [0.247, 5.918, 6.428], [9.027, 0.537, 11.648], [3.885, 0.778, 6.108], [3.465, 7.154, 11.719], [11.266, 8.025, 1.017], [3.287, 2.257, 9.679], [9.223, 6.284, 2.239], [2.121, 2.326, 4.018], [8.704, 4.839, 11.892], [8.953, 4.536, 6.676], [7.748, 8.984, 2.832], [11.362, 2.707, 3.305], [11.448, 10.851, 10.913], [1.285, 1.137, 7.313], [2.101, 9.738, 0.365], [8.252, 7.097, 5.259], [7.109, 1.471, 4.123], [2.136, 4.244, 7.563], [3.128, 8.545, 2.853], [6.404, 4.778, 5.545], [4.631, 2.663, 4.358], [11.003, 5.787, 10.514], [10.717, 5.183, 4.32], [0.751, 2.338, 0.165], [9.609, 2.023, 5.514], [11.557, 9.044, 8.759], [6.593, 10.663, 8.815], [10.357, 6.652, 7.957], [4.415, 6.178, 7.163], [5.011, 4.343, 2.265], [7.463, 2.811, 10.029], [5.299, 7.849, 4.935], [1.182, 4.324, 10.211], [10.34, 11.595, 8.107], [10.083, 2.848, 1.151], [11.441, 5.152, 1.277], [4.794, 10.806, 4.047], [8.864, 7.853, 11.181], [11.536, 3.563, 8.184], [0.721, 10.286, 6.857], [2.2, 0.431, 2.301], [4.766, 1.125, 2.302]], "Zr": [[3.358, 3.944, 3.461], [0.957, 2.05, 2.21], [11.056, 0.856, 11.543], [6.108, 2.579, 2.768], [2.57, 11.392, 6.896], [9.928, 6.623, 0.358], [7.912, 3.112, 5.468], [9.017, 8.983, 4.362], [0.314, 8.267, 6.991], [8.439, 2.828, 11.751], [9.961, 6.125, 5.985], [3.752, 9.187, 4.796], [3.666, 8.763, 0.879], [3.546, 0.676, 3.964], [1.513, 2.527, 8.848], [9.953, 4.367, 2.622], [2.511, 6.058, 6.63], [6.243, 6.635, 6.257], [0.068, 5.424, 8.595], [11.547, 3.983, 11.553], [0.142, 11.075, 8.908]]}}, "structure_relaxed_by_dft": {"cubic_cell_side_angstrom": 11.812, "positions_angstrom": {"Ba": [[4.729, 8.757, 8.938], [6.291, 10.992, 2.021], [2.688, 0.139, 11.377], [0.231, 3.216, 5.592], [6.709, 6.334, 2.833], [10.771, 11.487, 5.555], [6.312, 11.404, 6.136], [0.645, 6.655, 3.355], [0.87, 8.045, 10.683], [9.262, 0.993, 2.89], [0.776, 10.087, 2.531], [8.241, 5.545, 9.345], [6.106, 0.65, 10.128], [9.372, 9.851, 0.638], [3.51, 4.428, 11.452], [9.27, 2.002, 8.229], [8.7, 9.217, 8.397], [4.591, 3.119, 6.946]], "O": [[6.851, 7.27, 7.959], [2.328, 10.751, 8.887], [2.04, 7.877, 5.652], [10.723, 8.035, 5.346], [1.535, 6.954, 8.259], [10.081, 10.169, 3.282], [11.404, 0.362, 1.498], [4.916, 10.056, 0.09], [2.273, 10.823, 4.727], [7.041, 1.872, 1.097], [2.57, 5.232, 4.658], [7.961, 3.735, 3.24], [0.438, 1.058, 9.755], [6.913, 2.077, 6.923], [2.086, 3.84, 1.793], [4.03, 9.768, 6.646], [8.483, 10.06, 5.685], [10.19, 2.803, 10.484], [0.257, 5.845, 6.365], [8.917, 0.608, 11.387], [3.869, 0.752, 6.025], [3.56, 7.103, 11.485], [11.182, 8.018, 1.015], [3.338, 2.213, 9.587], [9.193, 6.345, 2.36], [2.079, 2.298, 3.956], [8.616, 4.803, 0.222], [8.824, 4.478, 6.691], [7.567, 8.879, 2.77], [11.2, 2.651, 3.296], [11.331, 10.74, 10.813], [1.298, 1.116, 7.244], [2.114, 9.606, 0.375], [8.134, 6.999, 5.213], [7.004, 1.431, 4.105], [2.118, 4.196, 7.513], [3.11, 8.358, 2.801], [6.326, 4.684, 5.485], [4.578, 2.638, 4.281], [10.891, 5.754, 10.452], [10.577, 5.074, 4.314], [0.786, 2.282, 0.133], [9.502, 1.977, 5.5], [11.412, 8.951, 8.696], [6.495, 10.614, 8.701], [10.293, 6.636, 7.88], [4.401, 6.057, 7.178], [4.954, 4.321, 2.172], [7.318, 2.987, 9.974], [5.242, 7.713, 4.881], [1.231, 4.315, 10.128], [10.23, 11.473, 7.994], [10.047, 2.775, 1.122], [11.335, 5.14, 1.32], [4.749, 10.672, 3.918], [8.733, 7.766, 11.095], [11.429, 3.512, 8.12], [0.71, 10.166, 6.793], [2.155, 0.38, 2.264], [4.675, 1.148, 2.195]], "Zr": [[3.296, 3.916, 3.379], [0.915, 2.006, 2.181], [10.947, 0.881, 11.406], [6.042, 2.583, 2.732], [2.57, 11.23, 6.819], [9.847, 6.611, 0.437], [7.794, 3.04, 5.444], [8.904, 8.835, 4.246], [0.273, 8.149, 6.931], [8.352, 2.803, 11.654], [9.828, 6.035, 5.943], [3.71, 9.063, 4.71], [3.702, 8.657, 0.854], [3.514, 0.647, 3.888], [1.532, 2.496, 8.763], [9.824, 4.328, 2.586], [2.516, 6.01, 6.579], [6.196, 6.547, 6.222], [0.098, 5.359, 8.536], [11.486, 3.972, 11.483], [0.158, 10.968, 8.803]]}}, "run_times": ["melt and quench on the learned potential PET-MAD-S 1.6 (with VASP's single points, to correct its pressure), 6 runs (99 atoms): 7,254 to 11,470 s each on 4 vCPUs (AMD EPYC).", "r²SCAN+rVV10 relaxation in VASP, 6 runs (99 atoms): 393 to 2,442 s each on 16 vCPUs (AMD EPYC, Intel Xeon).", "r²SCAN response to a field in VASP, 4 runs (99 atoms): 1,418 to 8,792 s each on 16 vCPUs (AMD EPYC, Intel Xeon).", "r²SCAN+rVV10 force constants in VASP, 4 runs (99 atoms): 804 to 1,635 s each on 16 vCPUs (AMD EPYC, Intel Xeon).", "r²SCAN+rVV10 elastic constants in VASP, 6 runs (99 atoms): 1,224 to 1,883 s each on 16 vCPUs (AMD EPYC, Intel Xeon).", "HSE06 levels in VASP, 4 runs (99 atoms): 364 to 576 s each on 16 vCPUs (AMD EPYC, Intel Xeon).", "r²SCAN optical spectrum in VASP, 4 runs (99 atoms): 849 to 2,268 s each on 16 vCPUs (AMD EPYC, Intel Xeon)."]}